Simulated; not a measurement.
{"what": "Modifying a surface, as before an etch: added H, on bare Rh(111)", "coverage": "1 H atom in the cell, which is 1.3 per nm², or 1/12 for each (1×1) cell of the unreconstructed face", "series": "The coverage changes, through 1, 3, 4, 6, 9, 12 and 18 in the cell.", "method": "Plane-wave PAW DFT in our DFT code, with a smooth cutoff centred on 570 eV, a shifted 4×4 mesh, a dipole correction, and Gaussian smearing of 0.2 eV, extrapolated to zero. Slabs and gases were relaxed in r²SCAN+rVV10. RPBE and rev-vdW-DF2 are single points on the r²SCAN+rVV10 structures and lattice, and of those only rev-vdW-DF2 has dispersion. The cell keeps the untreated lattice, so a modified layer can be strained. Energies have no zero-point, thermal or spin–orbit terms, and none is a barrier. Each slab's energy had a search for lower electronic states, spin-polarised ones included. Each gas is the lowest of a few shapes, in each functional's own lowest spin, which needn't be the measured ground state.", "starting_surface": "Rh₆₀, over 74.6 Å². The slab was cut from the bulk crystal, with 5 atomic layers. The lowest 2 are held at the bulk's places.", "search": "Basin hopping with short anneals, on the learned potentials PET-MAD-XS and PET-MAD-S (1.6), which have no spin, tried 7,101 structures, with the added atoms on the surface, in its bonds and beneath it. The lowest structures with other added elements were also tried here, first on a learned potential. The surface's own atoms could move, but none was added or lost. A structure didn't count if a molecule had come off (but for a hydride that hydrogen bonds hold), if two like added atoms had bonded, if one lay among the held atoms, or if it stood over 6 Å above the starting top. DFT calculated 3 of them and relaxed 3, with PET-MAD-S choosing the optimiser's steps. The lowest in this cell needn't be the real surface's form, nor one that it can reach.", "known_errors": "This kind's check against measurements passed for structures, and missed for energies and levels. In r²SCAN+rVV10, 25 bond lengths of adatoms on metals, Si and Ge were off by a mean 1.3% (0.03 Å), and the commonest site was right in all 30 layers, though for I on Ni(100) the lowest structure was a rebuilt one, and not the measured overlayer. It overbound H, O, Cl and I on metals by a mean 12% of the bond to the free atom (0.41 eV in 14 cases, against a mark of 8%), and by 28% in the four with a halogen. On those 14, rev-vdW-DF2 erred by 12% and RPBE by 5%. They take the lowest calculated coverage, which can be below the measured one. In r²SCAN+rVV10, eight changes of a work function, ionisation energy or electron affinity were off by a mean 38% (0.51 eV, against a mark of 25%), and 11 of 12 measured signs were right. The largest error was 87% (2.6 eV), for O on diamond, where the search found a rebuilt layer that the real surface needn't have. Against nine measured enthalpies of reactions among main-group gases, the bare electronic energies were off by a mean 2% (0.16 eV) in r²SCAN+rVV10, 8% in RPBE, 5% in rev-vdW-DF2 and 2% in HSE06. Against four of tungsten's fluorides, which also lack spin–orbit coupling, r²SCAN+rVV10 overbound by a mean 7% (0.9 eV). Removal energies haven't been checked against measurements, and aren't etch rates. They can jump by several eV between coverages, with how well the hole heals. Of about 1,600 whose remaining atoms another calculation also reached, a fifth were over 10% lower with the rest in its lowest known form. RPBE's removal energies can be far below the others'. In one test each on Si, TiN and HfO₂, relaxing the slabs in RPBE at its own volume raised them by 1, 5 and 19% (up to 0.65 eV), which closed under a fifth of that difference. A second search, twice as hard and from another seed, ended over 0.05 eV a cell above or below the first in 3 of 78 plain overlayers, and in 33 of 76 rebuilt layers. Those 33 differed by a median 3% of the mean reaction energy (0.04 eV), and four by over 10%. On the same structures and one k-point, VASP differed from our DFT code by a mean 0.7% in both 173 reaction energies (0.01 eV) and 100 removal energies (0.03 eV).", "doubts": ["Some of these results are doubtful; see the notes after them."], "lowest_structure_in_r²SCAN+rVV10": "The added atoms lie on the surface, and break none of its back bonds.", "reaction_energies_eV (negative is downhill)": [{"reaction": "1/2 H₂(g) → H(surface)", "mean_from_the_starting_surface": {"r²SCAN+rVV10": -0.64, "RPBE": -0.37, "rev-vdW-DF2": -0.53}, "methods_on_its_sign": "they agree"}, {"reaction": "H(g) → H(surface)", "mean_from_the_starting_surface": {"r²SCAN+rVV10": -2.97, "RPBE": -2.65, "rev-vdW-DF2": -2.96}, "methods_on_its_sign": "they agree"}], "taking_off_an_atom": {"about": "The energy to take one atom of the surface into the gas, alone or with ligands from within 5 Å. PET-MAD-S ranked up to 12 unlike atoms that have enough within that reach, mostly with only their own and the nearest others, and DFT relaxed what the easiest of those left behind. That had no further search, so each value is an upper bound on its reaction's energy in this cell. A lone atom was taken from a modified site. Bonds and moves are net changes, since a like atom can drop into the hole. Only these products were tried.", "from_this_surface": [{"leaves_as": "Rh(g)", "its_unpaired_electrons_in_r²SCAN+rVV10": 3, "energy_eV": {"r²SCAN+rVV10": 7.17, "RPBE": 6.09, "rev-vdW-DF2": 7.4}, "methods_on_the_sign": "they agree", "bonds_cut": {"Rh–Rh": 9, "Rh–H": 1}, "atoms_tried": 1, "largest_move_of_the_rest_Å": 0.15, "doubts": ["Some of these results are doubtful; see the notes after them."], "notes_on_the_results": {"doubts": ["It's magnetic in r²SCAN+rVV10 (10.0 μB over all atoms) but hardly or not at all in RPBE, so that may be r²SCAN's known excess of magnetism.", "In r²SCAN+rVV10 the program warned of: unconfirmed state.", "In RPBE the program warned of: unconfirmed state.", "In rev-vdW-DF2 the program warned of: unconfirmed state."]}}], "from_the_starting_surface": [{"leaves_as": "Rh(g)", "its_unpaired_electrons_in_r²SCAN+rVV10": 3, "energy_eV": {"r²SCAN+rVV10": 7.18, "RPBE": 6.11, "rev-vdW-DF2": 7.41}, "methods_on_the_sign": "they agree", "bonds_cut": {"Rh–Rh": 9}, "atoms_tried": 1, "largest_move_of_the_rest_Å": 0.04, "doubts": ["Some of these results are doubtful; see the notes after them."], "notes_on_the_results": {"doubts": ["It's magnetic in r²SCAN+rVV10 (10.7 μB over all atoms) but hardly or not at all in RPBE, so that may be r²SCAN's known excess of magnetism.", "In r²SCAN+rVV10 the program warned of: unconfirmed state.", "In RPBE the program warned of: unconfirmed state.", "In rev-vdW-DF2 the program warned of: unconfirmed state."]}}]}, "the_modified_layer": {"about": "All in r²SCAN+rVV10, as means over each group. For the surface's own atoms, two numbers are the values before and after the modification. Bonds are judged by distance. A back bond joins two of the starting surface's atoms, other than H and terminal groups, and counts as broken once it's 25% longer or another atom has gone into it. ICOHP (more negative for a stronger covalent bond, and not a bond energy) and the bond order ICOBI come from our DFT code's own, still provisional projection, and compare only between bonds of the same elements. Bader's charges are left out where their basins are in doubt. Löwdin's depend on the projection, and show only trends.", "added_atoms": [{"atoms": "1 H, bonded to 3 Rh, in an fcc hollow", "height_over_those_Å": 0.96, "Bader_charge_e": -0.19, "Löwdin_charge_e": -0.17, "H–Rh": {"length_Å": 1.846, "ICOHP_eV": -1.64, "ICOBI": 0.24}}], "lowest_and_highest_added_atom_over_the_starting_top_Å": [0.98, 0.98], "mean_distance_to_the_nearest_like_added_atom_Å": {"H": 9.28}, "the_surface's_atoms": [{"atoms": "3 Rh, bonded to 1 H of the added atoms", "rise_Å": 0.02, "Bader_charge_e": [-0.05, 0.01], "change_of_Löwdin_charge_e": 0.05, "size_of_the_Hirshfeld_moment_μB": [0.26, 0.2], "back_bonds_an_atom": {"before": 9.0, "kept": 9.0}, "kept_back_bonds": {"to": "Rh", "length_Å": [2.668, 2.683], "ICOHP_eV": [-1.27, -1.19], "ICOBI": [0.255, 0.233]}}], "broken_back_bonds_in_the_cell": 0, "the_cell's_net_and_summed_absolute_moments_μB": {"before": [8.81, 10.3], "after": [8.13, 9.7], "note": "5.2 of that last sum lies on the held atoms at the slab's back, and not in the modified layer."}}, "levels_eV": {"work_function_before_and_after": {"r²SCAN+rVV10": [5.24, 5.27], "RPBE": [4.99, 5.01], "rev-vdW-DF2": [5.44, 5.46]}, "its_change": {"r²SCAN+rVV10": 0.03, "RPBE": 0.02, "rev-vdW-DF2": 0.02}}, "other_structures": {"others_that_r²SCAN+rVV10_relaxed_to_within_0.01_to_0.2_eV_a_cell": 1, "some_with_other_sites_or_bonds (which needn't be the next lowest)": [{"r²SCAN+rVV10_energy_above_this_one_eV_a_cell": 0.04, "added_atoms": "1 H bonded to 3 Rh, in an hcp hollow. Broken bonds of the surface's own: 0."}, {"r²SCAN+rVV10_energy_above_this_one_eV_a_cell": 0.77, "added_atoms": "1 H bonded to 3 Rh. Broken bonds of the surface's own: 20. New ones: 20."}]}, "structure": {"about": "Relaxed in r²SCAN+rVV10, in Cartesian Å, and without its 36 deepest atoms.", "cell": [[9.279, 0.0, 0.0], [-4.639, 8.036, 0.0], [0.0, 0.0, 28.0]], "added": ["H -2.32 6.70 11.68"], "others": ["Rh 6.17 5.33 10.72", "Rh -0.74 6.70 10.72", "Rh 1.53 0.03 10.72", "Rh 3.87 1.35 10.70", "Rh 3.85 6.70 10.70", "Rh -0.76 4.00 10.70", "Rh 6.19 0.00 10.69", "Rh 1.55 2.68 10.69", "Rh 3.86 4.02 10.69", "Rh 6.19 2.68 10.69", "Rh 8.50 1.34 10.69", "Rh 1.55 5.35 10.69", "Rh -1.55 8.03 8.55", "Rh -3.86 6.70 8.55", "Rh -1.55 5.36 8.55", "Rh 0.77 4.02 8.55", "Rh 5.41 1.34 8.55", "Rh 3.09 2.68 8.55", "Rh 3.09 5.36 8.55", "Rh 3.09 8.03 8.55", "Rh -1.54 2.68 8.55", "Rh 5.41 4.02 8.54", "Rh 0.77 1.34 8.54", "Rh 0.77 6.70 8.54"]}, "second_search": {"method": "A random sample of series was searched again, twice as hard and from another seed, with the same DFT. The rest of this record is the first search's.", "lowest_structure_in_r²SCAN+rVV10": "The added atoms lie on the surface, and break none of its back bonds.", "mean_energy_of 1/2 H₂(g) → H(surface), eV": {"r²SCAN+rVV10": -0.64, "RPBE": -0.37, "rev-vdW-DF2": -0.53}, "change_of_the_work_function_eV": {"r²SCAN+rVV10": 0.03, "RPBE": 0.02, "rev-vdW-DF2": 0.02}}, "notes_on_the_results": {"doubts": ["It's magnetic in r²SCAN+rVV10 (9.7 μB over all atoms) but hardly or not at all in RPBE, so that may be r²SCAN's known excess of magnetism.", "In r²SCAN+rVV10 the program warned of: unconfirmed state.", "In RPBE the program warned of: unconfirmed state.", "In rev-vdW-DF2 the program warned of: unconfirmed state.", "Of the starting surface: It's magnetic in r²SCAN+rVV10 (10.3 μB over all atoms) but hardly or not at all in RPBE, so that may be r²SCAN's known excess of magnetism."]}, "run_times": ["r²SCAN+rVV10 relaxation of the starting surface in our DFT code, with other functionals' single points (60 atoms): 2,460 s on 16 vCPUs (AMD EPYC).", "r²SCAN+rVV10 relaxations of a gas in our DFT code, with other functionals' single points, 3 runs (1 to 2 atoms): 29 to 394 s each on 8 vCPUs (AMD EPYC).", "relaxations with the treatment undone, on the learned potential PET-MAD-S (1.6): 12 s on 32 vCPUs (AMD EPYC 9755).", "r²SCAN+rVV10 relaxations of the surfaces that products leave behind, in our DFT code, with other functionals' single points, 2 runs (59 to 60 atoms): 1,526 to 1,596 s each on 32 vCPUs (AMD EPYC).", "basin hopping on the learned potentials PET-MAD-XS and PET-MAD-S (1.6), 4 runs (61 atoms): 575 to 1,101 s each on 16 vCPUs (AMD EPYC, Intel Xeon).", "r²SCAN+rVV10 relaxations of a coverage's candidates in our DFT code, with other functionals' single points, 2 runs (61 atoms): 4,566 to 5,780 s each on 32 vCPUs (AMD EPYC).", "relaxations with a learned potential, and not DFT (61 atoms): 1 s on one shared H100."]}